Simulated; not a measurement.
{"formula": "CuAuAl2Te4", "space_group": "I-4", "property": "second-order optical susceptibility", "method": {"name": "r²SCAN perturbation theory to third order, for the electrons at low frequency with the ions held, on the structure from r²SCAN+rVV10", "program": "The DFT code, with our own scripts for the figures over directions", "known_error": "In our tests on CdTe, ZnGeP₂, GaAs and ZnO, whose gaps in r²SCAN are under 1.5 eV, the largest entries were 1.2, 1.2, 1.35 and 3.2 times those measured with infrared light (ZnO's by Zu et al., arXiv:2304.14532), and a smaller entry was far rougher."}, "notes": ["The response has local fields but no excitons, and keeps r²SCAN's own gap, which is about 1.3 eV on its k-mesh, though a mesh can miss the band edges.", "d is half of χ⁽²⁾, in Voigt's notation with x, y and z along a, b and c. Symmetry, and Kleinman's at low frequency, gives the entries that aren't listed, and all change sign in the inverted crystal.", "A powder's d is Kurtz and Perry's root mean square over orientations, which ignores phase matching. The largest d is a size, without its sign.", "Copper's filled 3d levels lie too high in r²SCAN, which often makes the gap far too narrow, so the electrons' response may be several times too large.", "A direction in square brackets is a lattice vector's.", "The values leave out spin–orbit coupling.", "The remaining notes are on the crystal's structure and ground state.", "r²SCAN+rVV10 puts Cu's and Ag's filled d levels too high, so such a compound's gap is typically 0.6 to 1.1 eV too narrow, and can close.", "With spin–orbit coupling a gap in r²SCAN+rVV10 is usually too narrow, so it needn't be nearer the real one than the gap without."], "values": {"powder_d_pm_per_V": 52.1, "largest_d_with_pump_and_harmonic_polarised_alike_pm_per_V": 71.1, "light_polarised_for_that_d": "along [221]", "d_pm_per_V": {"d14": -61.5, "d31": -3.53}, "refractive_indices_for_light_polarised": {"across c": 3.069, "along c": 3.039}, "miller_ratio_pm_per_V": 0.089}, "structure": {"cell": {"a": 6.12, "c": 12.072}, "sites": [["Cu", "2a", 0, 0, 0], ["Au", "2c", 0, 0.5, 0.25], ["Al", "2b", 0, 0, 0.5], ["Al", "2d", 0, 0.5, 0.75], ["Te", "8g", 0.2388, 0.2521, 0.88]], "relaxed_in": "r²SCAN+rVV10", "starting_structure": "a calculated one from the Open Quantum Materials Database"}, "ground_state": {"method": "r²SCAN+rVV10", "program": "dft", "energy_above_hull_meV_per_atom": 24, "magnetic_order": "none"}, "notes_on_the_results": {"notes": ["Miller's ratio is the powder's d over the cube of the mean linear susceptibility. The run bounds its own numerical error at 0.01 pm/V in an entry of d."]}, "run_times": {"this_property": ["r²SCAN DFPT Raman tensors and χ⁽²⁾ with their ground state (8 atoms, 4×4×4 k-mesh, 8×8×8 k-mesh for the density and further k-points of its own for the field's response): 10 min on 16 vCPUs (Intel Xeon)."]}}